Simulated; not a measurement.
{"defect": "interstitial O", "place": "0.5 Å into the amorphous SiO₂ from interface 1, GaN(1-100) under SiO₂", "stack": "SiO₂ on GaN(1-100)", "series": ["interstitial O in a stack of SiO₂ on GaN(1-100), by its depth at interface 1, GaN(1-100) under SiO₂"], "model": "The clean cell has 269 atoms and is 12.7 × 10.4 Å in the plane. It repeats 13 Å of GaN and 12 Å of amorphous SiO₂, with no vacuum. In the plane the GaN has r²SCAN's lattice constant (a = 3.184 Å). The film is one small, fully bonded network of about 2.2 g/cm³, which stands in for the glass. Each face has seven Ga–O and seven N–Si bonds to the film. The cell is one of 48 networks that were annealed by switching bonds under a model of springs, with four H atoms on chosen sorts of site. The learned potential PET-MAD relaxed the lowest, and r²SCAN chose among eight for a low energy, a clean gap, a small field in the channel and a usual density. The cell was aged until 47 anneals and pushes with PET-MAD proposed nothing that r²SCAN put 0.01 eV lower. r²SCAN then relaxed its atoms and its period. A real interface has many local structures, and this is only one.", "method": "Plane-wave PAW DFT in our DFT code, with waves that fade out about a cutoff of 510 eV and end at 561, the one k-point (¼, ¼, ¼) and 0.01 eV of Gaussian smearing. The meta-GGA r²SCAN and the screened hybrid HSE06 each relaxed all the atoms, at a fixed lattice. The learned potential PET-MAD, which knows no charge, relaxed 122 starts near this site and proposed 21 forms. Rough neutral single points, and then the relaxed states' orbitals, suggested which charges could be stable with the Fermi level between about -1.0 and 4.8 eV on HSE06's scale below. No charge past ±4 was tried, nor past ±2 in a cell that differs from the clean one only by an O atom or an added H. r²SCAN relaxed the likeliest forms, and some that were built by rule, with the charge +2, +1 or 0. In each charge that it held, it also relaxed any new form among the lowest two that another learned potential found from those forms and 32 or more distortions. That search had two rounds, whose starts and forms are counted together, repeats included. The second had more and other distortions, and handed up to twice as many forms to r²SCAN. HSE06 relaxed the lowest of them and further starts, with the charge +1 or 0. Each charge's lowest state was then solved again, in every functional, with a free spin and a search for lower electronic states. A charge counts only if it stays at the defect. Its periodic images are removed by this study's own solution of Komsa and Pasquarello's model, with a Gaussian charge and a fitted dipole between layers of calculated permittivity, lined up at the far atoms. As a check, HSE06 relaxed each state again in a cell of twice the area, without that search. A layer's band edges are calculated apart, in the same functional on a k-mesh, and lined up by the potential at its inner atoms. They are the bulk material's, and lack a thin layer's confinement, though a monolayer's are those of the lone sheet. A crystal's have r²SCAN's shift from spin–orbit coupling, which nothing else has, and a glass's lie in the tails of its bands. No energy has vibrations or temperature.", "known_errors": "Against 10 measured levels of dangling bonds at Si and SiC under SiO₂, HSE06 was 0.58 eV off on average (28% of the gap). That failed our check, as it did no better between like cases than predicting no change. On Si its +1/0 levels were on average 0.31 eV too low (28%), and its 0/−1 levels 0.13 eV too high (12%). On SiC those of a C adatom over a second-layer C, which may not be the measured centre, were 2.01 eV too high (62%). On the hollow site, which was tried afterwards, its +1/0 level was 0.43 eV too low (13%), and its 0/−1 level 0.92 eV too high (28%). Against 46 measured levels of main-group defects in bulk crystals, placed in the middle of such stacks' channels, HSE06 gave a value for 43, and was 0.13 eV off on average (7% of the gap). That missed our marks, but beat predicting no change between like cases. Against 24 measured levels of transition metals placed likewise, HSE06 was 0.18 eV off on average (13% of the gap). That passed our check. Against 9 measured levels in insulators, which are less surely assigned, HSE06 gave a value for 7, and was 0.54 eV off on average (8% of the insulator's calculated gap), mostly too low. That missed our marks, but beat predicting no change between like cases. Against 36 measured valence offsets at insulators, HSE06 was 0.73 eV off on average (36% of their size), mostly too low. That missed our marks, but beat predicting no change between like cases. HSE06's isotropic hyperfine couplings were a median of 22% from 9 measured ones. That missed our marks, but beat predicting no change between like cases. A 4×4 k-mesh moved r²SCAN's formation energies of seven defects by up to 0.03 eV (about 1%) in a stack on Si that is 12 Å wide, and a Si vacancy's by 0.18 eV (about 5%) in one of 11 Å. The search for forms had one round unless the method says two, and it can miss a lower one, above all in a glass. After one round, a harder search put some charge over 0.1 eV lower in r²SCAN in 18 of 70 random defects, by 0.55 eV on average (19% of those formation energies) and up to 1.3. After two, a third round did so in 8 of 50 others, by 0.47 eV on average (23% of those formation energies) and up to 1.0. A state with fewer than two unpaired electrons had our DFT code's light search for lower electronic states, and its standard one lowered none of 180 such states. In 139 defects, VASP's r²SCAN levels on the same structures differed by 0.02 eV on average (0.8% of the first layer's HSE06 gap).", "notes": ["In HSE06's charge 0 the added atom has displaced one of the stack's own, which leaves O212 as the interstitial. ", "None of the other charges that were tried gave HSE06 a deep level in that range. This cell can't show a shallow level.", "The defect may have further levels in its own layer's wider gap, since a charge whose orbital lies in the bands of GaN can't be kept on it here."], "conventions": "Edges, levels and orbitals count from each functional's own valence edge of GaN, where that layer comes nearest to the defect. A formation energy has the Fermi level there, and exchanges atoms with O₂ molecules. Atoms keep their numbers in the clean stack. The near atoms' places count from the defect's centre, with z across the layers. Each is at its periodic image nearest that, so a bond may cross the cell's edge. An IAO charge is an atom's charge in our DFT code's intrinsic atomic orbitals.", "band_edges_eV": {"HSE06": {"GaN": {"valence": 0.0, "conduction": 3.21}, "amorphous SiO₂": {"valence": -0.97, "conduction": 6.5}}, "HISS": {"GaN": {"valence": 0.0, "conduction": 4.06}, "amorphous SiO₂": {"valence": -1.22, "conduction": 7.32}}, "TASK": {"GaN": {"valence": 0.0, "conduction": 3.11}, "amorphous SiO₂": {"valence": -0.81, "conduction": 7.69}}, "r²SCAN": {"GaN": {"valence": 0.0, "conduction": 2.36}, "amorphous SiO₂": {"valence": -0.69, "conduction": 5.68}}, "G₀W₀ from HSE06, in the bulk crystal, on HSE06's scale, with no like correction to the defect's levels": {"known_error": "G₀W₀'s edges aren't shown to be better than the hybrids'. It has no vertex terms or vibrations, its gap of Si is 1.41 eV, or 26% over the 1.12 measured at room temperature, and a start from r²SCAN made seven crystals' gaps 6 to 15% narrower.", "GaN": {"valence": -0.8, "conduction": 3.11}}}, "lowest held charges as the Fermi level rises through the gap of GaN": {"HSE06": ["0"], "HISS": ["0"], "TASK": ["0"], "r²SCAN": ["0"]}, "charge_states": [{"charge": "0", "formation_energy_eV": {"HSE06": -1.37, "HISS": -1.71, "r²SCAN": -1.42}, "in_HSE06": {"net_spin_moment_mu_B": 0, "atoms": [{"atom": "O270", "bonds_angstrom": {"Si183": 1.619, "Si185": 1.636}, "bond_angles_degrees": [135.6], "iao_charge": -0.9}, {"atom": "N155", "bonds_angstrom": {"O212": 1.439, "Ga153": 1.955, "Ga137": 1.975, "Ga131": 1.981}, "bond_angles_degrees": [100.4, 108.4, 111.1, 111.5, 112.0, 112.9], "iao_charge": -0.46, "iao_charge_in_the_clean_stack": -0.88}, {"atom": "Si169", "bonds_angstrom": {"O258": 1.596, "O221": 1.604, "O222": 1.614, "O212": 1.648}, "bond_angles_degrees": [105.0, 105.1, 108.7, 110.2, 113.3, 114.5], "iao_charge": 1.81, "iao_charge_in_the_clean_stack": 1.72}, {"atom": "Si183", "bonds_angstrom": {"O200": 1.596, "O270": 1.619, "O208": 1.64, "N148": 1.818}, "bond_angles_degrees": [99.1, 102.9, 106.9, 115.0, 115.2, 118.1], "iao_charge": 1.73, "iao_charge_in_the_clean_stack": 1.72}, {"atom": "O212", "bonds_angstrom": {"N155": 1.439, "Si169": 1.648}, "bond_angles_degrees": [131.2], "iao_charge": -0.56, "iao_charge_in_the_clean_stack": -0.91}, {"atom": "Si185", "bonds_angstrom": {"O228": 1.606, "O201": 1.617, "O254": 1.624, "O270": 1.636}, "bond_angles_degrees": [104.3, 106.7, 107.1, 107.3, 112.4, 119.2], "iao_charge": 1.85, "iao_charge_in_the_clean_stack": 1.85}], "new_bonds_angstrom": {"N155–O212": 1.44, "Si169–O212": 1.65, "Si183–O270": 1.62, "Si185–O270": 1.64}, "broken_bonds_angstrom": {"N155–Si169": 2.81, "Si183–O212": 3.46, "Si185–O212": 4.41}, "largest_move_of_a_host_atom_angstrom": {"within 5 Å": 3.28, "beyond": 0.32}, "included_correction_for_periodic_images_eV": 0.0, "near_atoms_angstrom": {"O270": [0.0, 0.0, 0.0], "Si183": [-0.74, 0.66, -1.28], "Si185": [-0.08, 0.19, 1.62], "O208": [-2.3, 0.31, -0.88], "O201": [0.27, 1.75, 1.86], "O254": [1.03, -0.8, 2.26], "O200": [-0.43, 2.2, -1.52], "O228": [-1.47, -0.11, 2.37], "N148": [-0.44, -0.08, -2.91], "O258": [2.89, -1.01, 0.44], "O212": [2.66, 0.39, -1.82], "Si168": [2.62, -0.95, 2.03], "O266": [-0.44, -3.05, -1.56], "Si169": [3.57, 0.11, -0.47], "Ga147": [-0.43, -2.04, -3.07], "O211": [-3.37, -1.52, 1.47], "O222": [3.68, 1.55, 0.26], "Ga131": [1.13, 0.61, -3.96], "N155": [2.79, -0.11, -3.16], "Ga153": [2.74, -2.06, -3.27], "O221": [5.09, -0.32, -0.77], "Ga137": [4.39, 0.64, -4.06]}}, "change of HSE06's formation energy in a cell of twice the area, eV": 0.0, "higher_forms_without_the_electronic_search": {"r²SCAN": [{"eV_higher": 1.7, "net_spin_moment_mu_B": 0, "new_bonds_angstrom": {"Ga147–O212": 2.09, "N148–O212": 1.49, "Si183–O270": 1.58, "Si185–O270": 1.6}, "broken_bonds_angstrom": {"N148–Si183": 2.71, "Si185–O212": 4.02}}, {"eV_higher": 3.32, "net_spin_moment_mu_B": 0, "new_bonds_angstrom": {"Si185–O270": 1.65, "O212–O270": 1.47}, "broken_bonds_angstrom": {"Si185–O212": 2.45}}, {"eV_higher": 3.94, "net_spin_moment_mu_B": 0, "new_bonds_angstrom": {"Si189–O270": 1.72, "O208–O270": 1.51}}]}}], "to_add_to_HSE06's_formation_energies_eV": {"with O from amorphous SiO₂ that is in equilibrium with the element Si": 4.29}, "charges_tried_and_not_held": {"HSE06": {"+1": "the charge or a change of bonds went elsewhere in the stack"}, "r²SCAN": {"+2": "a hole lay in the stack's own filled states, wholly or in part", "+1": "a hole lay in the stack's own filled states, wholly or in part"}}, "agreement_of_the_functionals": {"formation_energies_of_one_sign": "1 of 1"}, "run_times": ["r²SCAN relaxation in our DFT code (269 atoms): 61 s on 16 vCPUs (AMD EPYC).", "search of the defect's forms with the learned potential PET-MAD, 2 runs (270 atoms): 473 to 622 s each on 16 vCPUs (AMD EPYC).", "r²SCAN single point with a search for lower states in our DFT code (269 atoms): 144 s on 16 vCPUs (AMD EPYC).", "r²SCAN rough single points on the proposed forms in our DFT code, 6 runs (270 atoms): 97 to 182 s each on 16 vCPUs (AMD EPYC 9755, Intel Xeon 6975P-C).", "r²SCAN relaxation in our DFT code, 9 runs (269 to 270 atoms): 12 to 21 s each on one H100.", "relaxations with a learned potential, and not DFT, 2 runs (270 atoms): 8 to 16 s each on one shared H100.", "r²SCAN single point with a search for lower states in our DFT code (270 atoms): 13 s on one H100.", "HSE06 relaxation in our DFT code (269 atoms): 459 s on 16 vCPUs (AMD EPYC).", "HSE06 single point with a search for lower states in our DFT code (269 atoms): 43 s on one H200.", "HSE06 relaxation in our DFT code, 3 runs (270 to 539 atoms): 18 to 82 s each on one H100.", "HSE06 single point with a search for lower states in our DFT code (270 atoms): 42 s on one H100.", "HISS single point with a search for lower states in our DFT code (270 atoms): 56 s on one H100.", "HISS single point with a search for lower states in our DFT code (269 atoms): 66 s on one H200.", "TASK single point with a search for lower states in our DFT code (270 atoms): 13 s on one H100.", "TASK single point with a search for lower states in our DFT code (269 atoms): 142 s on 16 vCPUs (AMD EPYC).", "HSE06 relaxation in our DFT code (538 atoms): 42 s on one H200."]}